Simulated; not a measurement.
{"formula": "Sr2CoO3Cl", "space_group": "P2_1/m", "property": "electric field gradients and quadrupole couplings", "method": {"name": "r²SCAN+U (U = 2.3 eV on Co)", "program": "dft", "known_error": "In our tests on 74 crystals, none a known magnet or with a U, 83 quadrupole couplings lay typically 10% from the measured ones, but small ones can be far off, and in four salts with nearly degenerate d orbitals Fe's Mössbauer splittings were mostly 1.6 to 3 times too large."}, "notes": ["The gradients are for atoms at rest. Vzz is the tensor's principal value of largest size. A coupling is the size of eQVzz/h, for the isotope's tabulated quadrupole moment Q (Stone, IAEA, INDC(NDS)-0833, 2021). A site's number counts its element's sites in the structure's order.", "The gradients are those of the magnetic state, whose order, uneven filling of the orbitals or slight distortion can give a site a gradient or an asymmetry that the structure's symmetry forbids. Where it makes a site's atoms differ, the largest is given. An NQR line leaves out the hyperfine field of that order, which would split it.", "The remaining notes are on the crystal's structure and ground state.", "A real form can lie above another if it is made at high pressure or temperature. DFT can also misrank two forms, as r²SCAN puts rutile above anatase, and hcp Co above bcc.", "In our tests on oxides, the gap in r²SCAN with a U missed measured ones by 0.5 eV on average, and was about as often too wide as too narrow.", "r²SCAN+U can choose the wrong magnetic order, or give one to a crystal that really has none.", "With a U, an order of the d orbitals can distort a crystal far more than it really does."], "caution": "Some of these results are doubtful; see the notes after them.", "structure": {"cell": {"a": 3.866, "b": 3.973, "c": 14.305, "beta": 90.62}, "sites": [["Sr", "2e", 0.2423, 0.25, 0.342], ["Sr", "2e", 0.2432, 0.25, 0.0987], ["Co", "2e", 0.2637, 0.25, 0.797], ["O", "2e", 0.2387, 0.25, 0.9258], ["O", "2e", 0.7365, 0.25, 0.2252], ["O", "2e", 0.7548, 0.25, 0.7702], ["Cl", "2e", 0.2532, 0.25, 0.5771]], "relaxed_in": "r²SCAN+U (U = 2.3 eV on Co)", "starting_structure": "a measured one from the Crystallography Open Database"}, "values": {"sites": {"Sr1": {"Vzz_1e21_V_per_m2": -0.53, "asymmetry": 0.87, "isotope": "87Sr", "quadrupole_coupling_size_MHz": 3.87, "highest_NQR_line_MHz": 0.604}, "Sr2": {"Vzz_1e21_V_per_m2": -5.48, "asymmetry": 0.19, "isotope": "87Sr", "quadrupole_coupling_size_MHz": 40.4, "highest_NQR_line_MHz": 6.72}, "Co": {"Vzz_1e21_V_per_m2": 19.2, "asymmetry": 0.04, "isotope": "59Co", "quadrupole_coupling_size_MHz": 195, "highest_NQR_line_MHz": 41.9}, "O1": {"Vzz_1e21_V_per_m2": 3.29, "asymmetry": 0.48, "isotope": "17O", "quadrupole_coupling_size_MHz": 2.04, "highest_NQR_line_MHz": 0.586}, "O2": {"Vzz_1e21_V_per_m2": 7.3, "asymmetry": 0.77, "isotope": "17O", "quadrupole_coupling_size_MHz": 4.52, "highest_NQR_line_MHz": 1.24}, "O3": {"Vzz_1e21_V_per_m2": 7.8, "asymmetry": 0.81, "isotope": "17O", "quadrupole_coupling_size_MHz": 4.83, "highest_NQR_line_MHz": 1.32}, "Cl": {"Vzz_1e21_V_per_m2": -0.54, "asymmetry": 0.24, "Vzz_axis": "along a", "isotope": "35Cl", "quadrupole_coupling_size_MHz": 1.06, "highest_NQR_line_MHz": 0.535}}}, "ground_state": {"method": "r²SCAN+U", "program": "dft", "energy_above_hull_meV_per_atom": 7, "magnetic_order": "antiferromagnetic"}, "notes_on_the_results": {"notes": ["By Löwdin's projections, Cl's p orbital along the axis of Vzz holds 1.82 electrons, and the two across it 1.82 each on average. These counts move charge from anions to cations, so they compare only between sites with like neighbours, and to about 0.03 electron. In our tests an imbalance of under 0.2 electron followed the gradient poorly.", "Where the asymmetry is near 1, Vzz's sign and axis say little.", "The remaining notes are on the crystal's structure and ground state.", "The crystal's relaxation began in space group P4/nmm with 14 atoms in the primitive cell, and didn't keep that symmetry.", "The crystal lies 7 meV per atom above another structure of this formula, one from our own calculations in space group Ibca.", "The electrons with a U may settle in several states, and this is the lowest that a search found in this cell."]}, "run_times": {"this_property": ["r²SCAN+U single point with electric field gradients (28 atoms, 100 k-points, spin-polarised): 88 s on 16 vCPUs (AMD EPYC).", "r²SCAN+U single point (28 atoms, 100 k-points, spin-polarised): 1.9 min on 16 vCPUs (AMD EPYC).", "Together these used 54 vCPU-minutes."]}}